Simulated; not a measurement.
{"formula": "MnCo2As", "space_group": "Fm-3m", "property": "plasma frequency and Fermi velocity", "method": {"name": "r²SCAN", "program": "The DFT code and BoltzTraP2 26.3.1", "known_error": "In our tests on 28 metals, its plasma frequencies missed the measured ones by 13% in the median and were mostly too high, most of all in the magnets Fe and FeSn, at 1.7 and 2.6 times the measured."}, "notes": ["BoltzTraP2 interpolated the bands from 145 irreducible k-points. The sums over the Fermi surface are at 300 K, without spin–orbit coupling. The plasma frequency is Drude's, unscreened. All electrons are taken to have one mean free path λ, which isn't calculated. Correlations that make electrons heavier are left out.", "These are the figures of the magnetic order that is given, and can change much with that order.", "The remaining notes are on the crystal's structure and ground state.", "r²SCAN puts the magnetic metals Cr, Fe and Co too low in energy beside many of their compounds, so one that has been made can seem unstable, most of all where that element is among its competing phases.", "r²SCAN can give a metal moments that are too large, or that the real one lacks, and can choose the wrong order."], "structure": {"cell": {"a": 5.736}, "sites": [["Mn", "4a", 0, 0, 0], ["Co", "8c", 0.25, 0.25, 0.25], ["As", "4b", 0.5, 0.5, 0.5]], "relaxed_in": "r²SCAN", "starting_structure": "a calculated one from the Alexandria database"}, "values": {"plasma_frequency_eV": 4.96, "rms_fermi_velocity_1e5_m_per_s": 6.28, "resistivity_times_mean_free_path_1e-16_ohm_m2": 13.4, "spin_polarisation_of_current_percent": 100}, "ground_state": {"method": "r²SCAN", "program": "dft", "energy_above_hull_meV_per_atom": 60, "magnetic_order": "ferromagnetic"}, "notes_on_the_results": {"notes": ["The mean plasma frequency is 4.96 eV for the majority spin and 0.00 eV for the minority spin, which add in squares. In these sums the two spins have 0.28 and 0.00 states per eV and atom. With one relaxation time, the current's spin polarisation is 100%, in favour of the majority spin."]}, "run_times": {"this_property": ["r²SCAN single point with band energies, 3 runs (4 atoms, 16×16×16 k-mesh, spin-polarised): from 16 s (bands at 72 k-points) to 17 s (bands at 320 k-points) on 4 vCPUs (AMD EPYC), summing to 49 s.", "BoltzTraP2, band interpolation and Boltzmann transport, 2 runs (4 atoms, 7 bands): 12 s (72 irreducible k-points) and 23 s (145 irreducible k-points) on 4 vCPUs (AMD EPYC).", "Together these used 5.6 vCPU-minutes."]}}